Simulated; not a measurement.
{"formula": "K2CuNbS4", "space_group": "Fddd", "property": "the band gap in LAK, TASK, mTASK or HLE17, semilocal stand-ins for a hybrid", "method": {"name": "a meta-GGA made for gaps, starting from the crystal as relaxed in r²SCAN+rVV10", "program": "VASP 6.6.1", "settings": {"functional": "mTASK"}, "run_in": "mTASK", "in_general": "Each meta-GGA is self-consistent on the ground state's structure and magnetic order, without spin–orbit coupling. In our tests against measured gaps, mean errors for s–p semiconductors and wide-gap insulators were: TASK +0.1 and −0.5 eV, mTASK +0.4 and +0.5, LAK −0.2 and −2.4, HLE17 −0.3 and −1.7, and r²SCAN −0.6 and −2.5. All were low for oxides with empty d shells, and TASK averaged −0.7 in oxides and fluorides. VASP gives the levels, and our own scripts find the band edges. Any check in GPAW calls Libxc through a wrapper of our own for LAK and HLE17, and makes some of its PAW files afresh."}, "values": {"band_gap_in_mTASK_in_eV": 2.59, "excess_of_the_least_direct_gap_over_the_band_gap_in_mTASK_in_eV": 0.25}, "structure": {"origin_choice": 2, "cell": {"a": 5.525, "b": 12.969, "c": 22.868}, "sites": [["K", "16g", 0.125, 0.125, 0.446], ["Cu", "8a", 0.125, 0.125, 0.125], ["Nb", "8b", 0.125, 0.125, 0.625], ["S", "32h", 0.1196, 0.2732, 0.9313]], "relaxed_in": "r²SCAN+rVV10", "starting_structure": "a measured one from the Crystallography Open Database"}, "notes_on_the_results": {"notes": ["Band gap in mTASK, by VASP, on the structure that r²SCAN+rVV10 gave: 2.59 eV, indirect, from a point near k = (0.48, 0, 0) to Γ. The least direct gap is 2.83 eV, at a point near k = (0.48, 0, 0). Here k is in the reciprocal axes of the conventional cell.", "Band gap in r²SCAN+rVV10 itself, by our DFT code in the ground state: 2.20 eV, indirect, from a point near k = (0.47, 0, 0) to a point near k = (0, 0, 0.72)."]}, "run_times": {"this_calculation": ["VASP, mTASK ground state and band-edge search (16 atoms, 20 k-points): 14 min on 16 vCPUs (AMD EPYC)."]}}